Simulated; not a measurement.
{"formula": "Y3VPt12", "space_group": "P4/mmm", "property": "magnetocrystalline anisotropy and orbital moments", "method": {"name": "r²SCAN with spin–orbit coupling, in the projected form, by second variation, summed by tetrahedra", "program": "dft", "known_error": "On 20 ferromagnetic metals in our tests, given their measured structures and orders, it had the measured easy direction for 16 and the anisotropy constant within a factor of two for 10, but another order can reverse its sign. r²SCAN has no unique form for spins that can tilt. On 60 random magnets with small cells, in the DFT code but with smearing, older PAW data and coarser k-meshes, the spin–orbit part in its multicollinear form, which we trust less, differed from the projected form's by a median of 21%, and had the other sign for 6. In the projected form, second variation came within 10% of self-consistent runs for 56 of the 58 of those that had both."}, "notes": ["With so heavy an element, second variation can be a third off a self-consistent result.", "The anisotropy is for 0 K, and includes the dipolar energy. We haven't tested the orbital moments against measurements.", "An element's sites are numbered as they come in the structure.", "The remaining notes are on the crystal's structure and ground state.", "r²SCAN can give a metal moments that are too large, or that the real one lacks, and can choose the wrong order."], "caution": "The crystal's structure or ground state is in some doubt; see the notes after the results.", "values": {"anisotropy_constant_MJ_per_m3": 1.92, "anisotropy_energy_meV_per_magnetic_atom": 3.2, "easy_axis": "c", "direction_is_clear_of_the_k_point_error": true, "orbital_moments_μB": {"spins along c": {"V": 0.076, "Pt1": 0.002, "Pt2": 0.076, "Pt3": 0.006, "Pt4": 0.003, "Pt5": 0.034}, "spins along a": {"V": 0.04, "Pt1": 0.004, "Pt2": 0.056, "Pt3": 0.008, "Pt4": 0.004, "Pt5": 0.022}}}, "structure": {"cell": {"a": 4.043, "c": 16.22}, "sites": [["Y", "1a", 0, 0, 0], ["Y", "2g", 0, 0, 0.2546], ["V", "1b", 0, 0, 0.5], ["Pt", "1c", 0.5, 0.5, 0], ["Pt", "1d", 0.5, 0.5, 0.5], ["Pt", "2h", 0.5, 0.5, 0.2578], ["Pt", "4i", 0, 0.5, 0.1284], ["Pt", "4i", 0, 0.5, 0.3871]], "relaxed_in": "r²SCAN", "starting_structure": "a calculated one from the Alexandria database"}, "ground_state": {"method": "r²SCAN", "program": "dft", "energy_above_hull_meV_per_atom": 11, "magnetic_order": "ferromagnetic", "kind_of_order_is_decided_in_this_method": false}, "notes_on_the_results": {"notes": ["Spin–orbit coupling is added to the collinear state by second variation. In r²SCAN the spin moments within atomic spheres are V 1.41, Pt2 −0.11, Pt5 −0.05 μB.", "The easy axis is c. Spins at right angles to it, along a, cost 3.18 meV per magnetic atom more, so K = 1.92 MJ/m³, to within about 0.06 from the k-points and how they are summed.", "In meV per magnetic atom, the energy along a less that along c is made of +3.21 from spin–orbit coupling in second variation with smearing, −0.02 from removing the smearing and −0.01 from the dipolar fields between the atoms (without a sample's shape). Half the change in each element's spin–orbit energy is Y +0.01, V −0.25, Pt +3.36. That splits what two elements cause together equally between them, and would add up to the first part if second order were exact.", "Orbital moments are means over a site's atoms, projected on orthogonalised (Löwdin) atomic orbitals, in second variation, and positive where parallel to the atom's spin.", "The dipolar part is summed over the spin density of the run without spin–orbit coupling. It leaves out each atom's field on itself, taking an atom to be all the points that lie nearest to it.", "In its projected form, r²SCAN sees the spin density only along the direction that is being tested, so a tilt of the spins away from that direction has no exchange field.", "The finest k-mesh has 1,944 points. The directions' energies are summed on it by tetrahedra, which have no smearing but converge more slowly with the k-mesh. The density, the spin and orbital moments and the elements' shares have a Gaussian smearing of 0.1 eV. The PAW data and the cutoff, of 627 eV, are the defaults of the DFT code.", "The remaining notes are on the crystal's structure and ground state.", "The magnetic order is undecided, since the lowest states are too close to rank with confidence."]}, "run_times": {"this_property": ["r²SCAN single point (16 atoms, 243 k-points, spin-polarised): 52 s on 8 vCPUs (Intel Xeon).", "NumPy and SciPy, dipolar sum over the spin density: 10 s on 8 vCPUs (Intel Xeon).", "r²SCAN single point with force-theorem magnetic anisotropy, continued from the converged state (16 atoms, 243 k-points, 1,944-point k-mesh for the non-self-consistent bands, spin-polarised): 8.1 min on 8 vCPUs (Intel Xeon).", "Together these used 73 vCPU-minutes."]}}